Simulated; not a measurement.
{"formula": "ScTiS", "space_group": "P4/nmm", "property": "orbital make-up of the electronic states", "method": {"name": "r²SCAN, with Löwdin's projections of the states", "program": "our DFT code", "known_error": "In our tests on 61 crystals, our DFT code and VASP agreed within 0.05 eV on a centre and 1 point on a share nine times in ten, but another choice of orbitals often changes a share by 10 to 60% of itself, and typically moves a centre by 0.1 eV, or by 0.3 for an early metal's d and 0.7 for a metal's p."}, "notes": ["Our DFT code projects the states on free atoms' orbitals, made orthogonal by Löwdin's method, and our own script averages over energy, so counts and shares are approximate.", "A shell's centre is the mean energy of the middle 80% of its filled states, over all its element's atoms, and its marks are the means around their 10% and 90% points. Its count includes its share of the bonds, so a formally empty shell has one too.", "Energies are from the Fermi level, and states are counted down to −17 eV. A shell may have gaps between its marks, so its centre is a mean and needn't be a level. Weight in a distant band can pull a mark far out, and the centre too.", "Densities of states are of both spins, and are converged to about 5%, except beside narrow peaks and in dips. Those at the Fermi level are averaged over about 0.1 eV, so beside a steep edge they take in its tail.", "The rest of the states lies in shells that aren't named, such as most elements' outer s, or in no orbital, as between the atoms. Most metals' empty p shells aren't projected on, so their neighbours' counts and shares take in part of that weight.", "The d shell of Sc is wide enough to take in part of the neighbours' states, so its weight in the filled states and at the Fermi level can be too high.", "The remaining notes are on the crystal's structure and ground state.", "r²SCAN can give a metal moments that are too large, or that the real one lacks, and can choose the wrong order."], "values": {"filled_shells": {"Sc 3d": {"electrons_per_atom": 1.9, "centre_eV": -2.83, "lower_mark_eV": null, "upper_mark_eV": -0.4}, "Ti 3d": {"electrons_per_atom": 2.9, "centre_eV": -1.09, "lower_mark_eV": -2.9, "upper_mark_eV": -0.4}, "S 3p": {"electrons_per_atom": 4.8, "centre_eV": -5.03, "lower_mark_eV": -6.5, "upper_mark_eV": -3.5}}, "states_at_the_fermi_level_per_eV_per_atom": 0.22, "mean_states_per_eV_per_atom_in_ranges_from_the_fermi_level": {"−1.5 to 0 eV": 0.85, "−0.3 to 0 eV": 0.27, "0 to 0.3 eV": 0.36, "0 to 1.5 eV": 0.74}, "shares_at_the_fermi_level_percent": {"Ti 3d": 56, "Sc 3d": 36, "S 3p": 4, "the rest": 4}, "states_at_the_fermi_level_per_eV_per_atom_of_its_element": {"Sc 3d": 0.23, "Ti 3d": 0.36, "S 3p": 0.024}}, "structure": {"origin_choice": 2, "cell": {"a": 3.61, "c": 8.364}, "sites": [["Sc", "2c", 0.25, 0.25, 0.1922], ["Ti", "2c", 0.25, 0.25, 0.5641], ["S", "2c", 0.25, 0.25, 0.8622]], "relaxed_in": "r²SCAN", "starting_structure": "a calculated one from the Alexandria database"}, "ground_state": {"method": "r²SCAN", "program": "our DFT code", "energy_above_hull_meV_per_atom": 57, "magnetic_order": "antiferromagnetic"}, "notes_on_the_results": {"notes": ["Part of Sc 3d lies far down, among the s bands, which pull its lower mark down to −8.7 eV, so that isn't given as a value.", "Within 1.5 eV of the Fermi level the density of states, per eV and atom and averaged over about 0.1 eV, is highest (1.43) at −0.90 eV. It stays above half of that from −1.53 to −0.38 eV, which reaches beyond those 1.5 eV. Within 1.5 eV of the Fermi level it is lowest (0.20) at −0.05 eV."]}, "run_times": {"this_property": ["Our DFT code, r²SCAN single point with density of states (12 atoms, 245 k-points, 1,352-point k-mesh for the density of states, spin-polarised): 30 s on 16 vCPUs (AMD EPYC)."]}}